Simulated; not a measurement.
{"formula": "MgNbIrCu", "space_group": "F-43m", "property": "optical response and colour of a metal", "method": {"name": "r²SCAN", "program": "dft", "known_error": "In our tests on 21 metals, its reflectance near 633 nm missed the measured one by 4 percentage points in the median, but by 19 to 28 in copper, TiN and AuAl₂, and in an earlier test by 38 in VN."}, "notes": ["The spectrum is that of independent particles, without local fields or spin–orbit coupling. The free electrons' damping isn't calculated, but taken as 0.1 eV. The transitions between bands are smeared by 0.1 eV, and their lifetimes, which would smooth peaks and dips, are left out.", "A reflectance is a flat surface's at normal incidence, and the colour is that of its mirror reflection in daylight. They and ε are means over polarisations. The film is free-standing and has that mean ε, and the sunlight is AM1.5G. The sphere is far smaller than the wavelength, and a value for a range is a mean over photon energy. The dip is the lowest clear local minimum from 390 to 750 nm, and its place is only rough.", "r²SCAN puts the filled d bands of Cu too high, so any transitions from them begin too low, in a true metal by some tenths of an eV. These are the figures of the magnetic order that is given, and can change much with that order. The plasma energy and colour can be far off if the moments are false.", "The lowest plasmon is taken as the first energy at which ε₁ rises through zero with an ε₂ under 2, or under 5 if that zero is sharp. The strongest peak of energy loss can lie far higher. Over 8 eV ε₁ often grazes zero, so the plasmon can be many eV wide, and another zero could have counted. Its energy hasn't been tested against measurement."], "caution": "The crystal's structure or ground state is in some doubt; see the notes after the results.", "structure": {"cell": {"a": 6.244}, "sites": [["Mg", "4a", 0, 0, 0], ["Nb", "4b", 0.5, 0.5, 0.5], ["Ir", "4c", 0.25, 0.25, 0.25], ["Cu", "4d", 0.75, 0.75, 0.75]], "relaxed_in": "r²SCAN", "starting_structure": "a calculated one from the Alexandria database"}, "values": {"unscreened_plasma_energy_of_free_electrons_eV": 3.14, "lowest_plasmon_eV": 14.71, "interband_onset_eV": null, "reflectance_percent": {"450 nm": 53, "550 nm": 55, "633 nm": 61, "650 nm": 62}, "permittivity_at_633_nm": {"ε1": -0.76, "ε2": 32}, "dip_in_reflectance": {"wavelength_nm": 500, "reflectance_percent": 49}, "interband_ε2": {"0.5 eV": 31, "0.75 eV": 30, "1 eV": 40, "1.25 eV": 28, "1.5 eV": 20, "2 eV": 30, "3 eV": 17, "5 eV": 10}, "plasmonic_quality_−ε1/ε2_at_633_nm": 0.02, "colour_CIELAB": {"L*": 79, "a*": 6, "b*": 3, "C*": 7}, "sunlight_absorbed_by_an_opaque_piece_percent": 45, "daylight_through_a_10_nm_film_percent": 21, "absorption_of_a_small_sphere_in_water_um2_per_um3": {"400 to 700 nm": 12, "700 to 1350 nm": 3.8}, "mean_interband_ε2_from_800_to_2500_nm": 30}, "ground_state": {"method": "r²SCAN", "program": "dft", "energy_above_hull_meV_per_atom": 102, "magnetic_order": "ferromagnetic", "kind_of_order_is_decided_in_this_method": false}, "notes_on_the_results": {"notes": ["The mean ε₁ first rises through zero at 0.49 eV, but with an ε₂ of 39 that is too damped to count as a plasmon. The lowest zero that is sharp, or has little loss, is the plasmon at 14.71 eV.", "Up to 8 eV, the mean ε₂ of the transitions between bands has local peaks of 40 at 1.0 eV, 38 at 1.8 eV, 16 at 4.2 eV and 10 at 6.9 eV. It is already over 1 at 0.3 eV, the lowest energy that is looked at, so no onset is given. A clear window, in which it stays under 1 just above the plasmon, is looked for only where the plasmon lies under 5 eV.", "Between 0.5 and 5 eV, a small sphere of it in water absorbs with its most prominent peak at 3.26 eV, where its cross-section for each volume is 37 μm² per μm³ and ε is −1.5 + 8.9i. By 5 eV that cross-section has risen further, to 52. The sphere's plasmon needs ε₁ near −3.5 and a small ε₂.", "The remaining notes are on the crystal's structure and ground state.", "The magnetic order is undecided, since the lowest states are too close to rank with confidence. DFT often gives a metal weak moments that the real one lacks, so this one's may not be real.", "The moments vanish in a run with spin–orbit coupling, so the magnetic order that is given may exist only without it."]}, "run_times": {"this_property": ["r²SCAN single point with independent-particle optics (4 atoms, 15×15×15 k-mesh, 60 bands, k·p interpolation between the k-points, spin-polarised): 63 s on 4 vCPUs (AMD EPYC)."]}}